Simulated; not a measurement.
{"material": "I4/mmm MoSi₂(001) on Pbam Ti₉Se₂(010)", "family": "joints between two conductors", "design": {"substrate": "Ti9Se2", "film": "MoSi2", "fit": 1}, "method": "One abrupt interface between two stoichiometric slabs in vacuum, at 0 K, with the film strained to the substrate. Indices are on the axes of each space group's standard setting. Each crystal was relaxed beforehand in r²SCAN+rVV10 in VASP. The learned potential PET-MAD ranked its faces and endings, and with D3 chose the arrangement, and but for magnetic metals and some other magnets set the film's thinning and inner displacements and each slab's far face, which DFT holds as they are. r²SCAN+rVV10 in our DFT code (PAW, 480 eV, dipole correction) relaxed up to 6 Å on each side of the interface, and the same atoms of each slab alone, for up to three pairs of endings. The values are those of the pair with the highest work of separation less the cost of its two cuts, which is the potential's less what the bare slabs gain in DFT.", "check_against_measurements": {"summary": "The works were compared with published values for 30 pairs. The 6 pairs of solid elements, whose values rest on estimated surface energies, were 0.27 J/m² off (root mean square), but the 24 of a metal on a carbide, nitride or boride, mostly measured as liquid drops and then raised by 28% (the median by which the solid metals' calculated surface energies exceed their liquids' measured surface tensions), were 1.3 J/m² too high on average, and their differences hardly beat predicting none (1.15 against 1.26 J/m²). The work functions of 41 faces, nearly all of elements, were 0.31 eV off, and 0.11 eV too low on average. Works between other compounds, and the distance, are unchecked. About a fifth of the library was added after this comparison: most of its magnets, ordered alloys and semimetals, every crystal of over 24 atoms, and those with Pr, Nd or a noble gas.", "properties": {"work of separation": {"bar": "missed, with an error in a change of 1.18 J/m², against a bar of 0.45 and 1.44 for predicting no change", "least_change_taken_as_resolved": "1.45 J/m²"}, "contact potential": {"bar": "missed, with an error in a change of 0.41 eV, against a bar of 0.30 and 0.82 for predicting no change", "least_change_taken_as_resolved": "0.45 eV"}}}, "warnings": ["Nothing tests how far the two crystals would react in time, or whether this interface could be grown. Other faces, endings or oxygen contents can give very different values."], "substrate": {"formula": "Ti9Se2", "space_group": "Pbam", "lattice_lengths_A": [6.796, 15.381, 3.469], "face": "(010)", "cells_in_the_ending": 1, "outer_planes_before_relaxing": "TiSe, Ti at 1.1 Å, Ti at 2.0 Å, Ti at 2.4 Å", "on_the_relaxed_bare_face": "each element's outermost atom lies at a depth of 0.0 Å for Se and 0.3 Å for Ti", "bare_work_function_eV": 4.04}, "film": {"formula": "MoSi2", "space_group": "I4/mmm", "lattice_lengths_A": [3.198, 3.198, 7.817], "face": "(001)", "cells_in_the_ending": 1, "outer_planes_before_relaxing": "Si, Mo at 1.3 Å, Si at 2.6 Å", "on_the_relaxed_bare_face": "each element's outermost atom lies at a depth of 0.0 Å for Si and 1.2 Å for Mo", "note": "The lattice lengths are the unstrained crystal's, and the bare levels the strained film's.", "bare_work_function_eV": 4.6}, "fit": "9 cells of MoSi₂(001) on 4 of Ti₉Se₂(010), with [010] along [102], in 94.3 Å² and 169 atoms; the film is strained by +2.3% and +0.2% in the plane and −0.1% along its normal", "values": {"work_of_separation_J_per_m2": 2.52, "shortest_distance_across_A": 2.43, "contact_potential_eV": 0.56}, "standard_errors": {}, "definitions": {"work_of_separation_J_per_m2": "The energy to part the interface into two relaxed slabs, with the film still strained.", "shortest_distance_across_A": "The shortest distance between an atom of the substrate and one of the film.", "contact_potential_eV": "The film's work function less the substrate's, on the bare faces that join."}, "search": ["the learned potential PET-MAD, with D3's dispersion, relaxed 32 placings, and has a work of separation of 2.66 J/m² for this one", "Ti₉Se₂ ends, before relaxing and in one cell of its face, in TiSe, Ti at 1.1 Å, Ti at 2.0 Å, Ti at 2.4 Å", "MoSi₂ ends, before relaxing and in one cell of its face, in Si, Mo at 1.3 Å, Si at 2.6 Å"], "other_endings": [], "bonding": "shortest distance across 2.43 Å (Si–Ti, the film's atom first); contacts within 1.17 times their covalent radii and 0.7 Å of both atoms' shortest: Si–Ti 17.0 per nm² at 2.43–3.01 Å, Si–Se 3.2 per nm² at 2.46–2.69 Å", "structure": {"cell_A": [[6.938, 6.796, 0.0], [-6.938, 6.796, 0.0], [0.0, 0.0, 40.32]], "symbols": "Ti Se Ti Ti Ti Ti Ti Ti Ti Se Ti Ti Se Ti Ti Ti Ti Ti Ti Ti Se Ti Ti Se Ti Ti Ti Ti Ti Ti Ti Se Ti Ti Se Ti Ti Ti Ti Ti Ti Ti Se Ti Ti Se Ti Ti Ti Ti Ti Ti Ti Se Ti Ti Se Ti Ti Ti Ti Ti Ti Ti Se Ti Ti Se Ti Ti Ti Ti Ti Ti Ti Se Ti Ti Se Ti Ti Ti Ti Ti Ti Ti Se Ti Si Mo Si Si Mo Si Si Mo Si Si Mo Si Si Mo Si Si Mo Si Si Mo Si Si Mo Si Si Mo Si Si Mo Si Si Mo Si Si Mo Si Si Mo Si Si Mo Si Si Mo Si Si Mo Si Si Mo Si Si Mo Si Si Mo Si Si Mo Si Si Mo Si Si Mo Si Si Mo Si Si Mo Si Si Mo Si Si Mo Si Si Mo Si", "substrate_atoms": 88, "positions_from_the_learned_potential_A": [[-3.47, 8.74, 7.5], [5.2, 6.76, 7.31], [-1.73, 10.9, 8.18], [3.47, 6.1, 9.12], [-1.73, 8.34, 9.53], [3.47, 3.45, 10.19], [5.2, 5.3, 11.16], [-3.47, 7.52, 11.52], [-1.73, 9.54, 12.42], [-1.73, 6.92, 13.3], [3.47, 4.89, 13.5], [-3.47, 8.29, 14.75], [-1.73, 10.32, 14.94], [5.2, 6.14, 15.82], [3.48, 4.12, 16.67], [-1.71, 8.63, 17.06], [-3.43, 6.97, 18.42], [-1.75, 11.87, 18.54], [-3.41, 9.54, 19.04], [-1.45, 7.65, 20.68], [-1.72, 10.32, 20.7], [3.54, 5.43, 21.0], [-0.01, 1.94, 7.5], [1.73, 6.76, 7.31], [1.73, 4.1, 8.18], [-0.0, 6.1, 9.12], [-5.2, 8.34, 9.53], [0.0, 3.45, 10.19], [1.73, 5.3, 11.16], [0.0, 0.72, 11.52], [1.73, 2.74, 12.42], [-5.2, 6.92, 13.3], [-0.0, 4.89, 13.5], [-0.0, 1.49, 14.75], [1.73, 3.52, 14.94], [1.73, 6.14, 15.82], [0.0, 4.12, 16.67], [1.77, 1.85, 17.06], [0.0, 0.17, 18.36], [1.78, 5.0, 18.54], [0.03, 2.76, 19.03], [-5.27, 7.72, 20.71], [1.81, 3.53, 20.64], [-0.09, 5.23, 20.89], [-0.01, 8.74, 7.5], [-5.21, 6.76, 7.31], [1.73, 10.9, 8.18], [-0.0, 12.9, 9.12], [1.73, 8.34, 9.53], [0.0, 10.25, 10.19], [-5.2, 5.3, 11.16], [0.0, 7.52, 11.52], [1.73, 9.54, 12.42], [1.73, 6.92, 13.3], [-0.0, 11.69, 13.5], [-0.0, 8.29, 14.75], [1.73, 10.32, 14.94], [-5.2, 6.14, 15.82], [-0.0, 10.93, 16.68], [1.71, 8.65, 17.03], [0.03, 6.93, 18.39], [1.74, 11.88, 18.54], [0.0, 9.59, 19.04], [1.61, 7.7, 20.7], [1.7, 10.43, 20.67], [-0.12, 12.28, 20.98], [3.46, 8.74, 7.5], [-1.74, 6.76, 7.31], [-1.73, 4.1, 8.18], [-3.47, 6.1, 9.12], [5.2, 8.34, 9.53], [-3.47, 3.45, 10.19], [-1.73, 5.3, 11.16], [3.47, 7.52, 11.52], [-1.73, 2.74, 12.42], [5.2, 6.92, 13.3], [-3.47, 4.89, 13.5], [3.47, 8.29, 14.75], [-1.73, 3.52, 14.94], [-1.73, 6.14, 15.82], [-3.48, 4.13, 16.67], [-1.75, 1.85, 17.08], [3.41, 6.96, 18.38], [-1.76, 5.01, 18.55], [3.37, 9.55, 19.01], [5.21, 7.71, 20.54], [-1.81, 3.41, 20.58], [-3.38, 5.39, 20.95], [4.93, 6.44, 33.01], [2.61, 6.44, 31.79], [4.93, 6.44, 30.53], [0.3, 13.24, 29.23], [4.93, 6.44, 27.97], [2.62, 6.45, 26.68], [4.92, 6.44, 25.39], [2.63, 6.44, 24.12], [5.0, 6.51, 22.87], [0.3, 1.91, 33.01], [4.92, 8.7, 31.79], [0.3, 1.91, 30.53], [-4.32, 8.71, 29.23], [0.3, 1.91, 27.97], [4.93, 8.7, 26.68], [0.29, 1.92, 25.37], [4.94, 8.69, 24.13], [0.21, 1.83, 22.79], [2.61, 4.17, 33.01], [0.3, 4.17, 31.79], [2.61, 4.17, 30.53], [-2.01, 10.97, 29.23], [2.61, 4.17, 27.97], [0.3, 4.18, 26.67], [2.62, 4.18, 25.42], [0.27, 4.19, 24.12], [2.54, 4.14, 23.0], [0.3, 10.97, 33.01], [-2.01, 10.97, 31.79], [0.3, 10.97, 30.53], [2.61, 10.97, 29.23], [0.3, 10.97, 27.97], [-2.02, 10.97, 26.68], [0.3, 10.97, 25.44], [-2.02, 10.98, 24.15], [0.36, 10.93, 23.02], [-4.32, 6.44, 33.01], [0.3, 13.23, 31.79], [-4.32, 6.44, 30.53], [-2.01, 6.44, 29.23], [-4.32, 6.44, 27.97], [0.3, 13.24, 26.69], [-4.31, 6.43, 25.39], [0.3, 13.22, 24.17], [-4.44, 6.49, 22.88], [-2.01, 8.7, 33.01], [-4.33, 8.7, 31.79], [-2.01, 8.7, 30.53], [0.3, 8.71, 29.23], [-2.01, 8.71, 27.97], [-4.33, 8.7, 26.68], [-2.01, 8.7, 25.38], [-4.37, 8.7, 24.14], [-2.16, 8.69, 22.9], [2.61, 8.7, 33.01], [0.3, 8.7, 31.79], [2.61, 8.7, 30.53], [4.93, 8.71, 29.23], [2.61, 8.71, 27.97], [0.31, 8.7, 26.67], [2.61, 8.71, 25.37], [0.3, 8.71, 24.12], [2.77, 8.65, 22.82], [-2.01, 4.17, 33.01], [2.61, 10.97, 31.79], [-2.01, 4.17, 30.53], [0.3, 4.17, 29.23], [-2.01, 4.17, 27.97], [2.62, 10.97, 26.68], [-2.01, 4.18, 25.41], [2.67, 10.97, 24.15], [-1.98, 4.15, 22.96], [0.3, 6.44, 33.01], [-2.01, 6.44, 31.79], [0.3, 6.44, 30.53], [2.61, 6.44, 29.23], [0.3, 6.44, 27.97], [-2.01, 6.45, 26.67], [0.3, 6.43, 25.37], [-2.01, 6.44, 24.09], [0.37, 6.57, 22.86]], "relaxed_positions_A": [[-3.47, 8.74, 7.5], [5.2, 6.76, 7.31], [-1.73, 10.9, 8.18], [3.47, 6.1, 9.12], [-1.73, 8.34, 9.53], [3.47, 3.45, 10.19], [5.2, 5.3, 11.16], [-3.47, 7.52, 11.52], [-1.73, 9.54, 12.42], [-1.73, 6.92, 13.3], [3.47, 4.89, 13.5], [-3.47, 8.29, 14.75], [-1.73, 10.32, 14.94], [5.2, 6.14, 15.82], [3.48, 4.13, 16.72], [-1.7, 8.63, 17.09], [-3.44, 6.99, 18.35], [-1.75, 11.91, 18.54], [-3.38, 9.55, 19.07], [-1.47, 7.68, 20.71], [-1.72, 10.39, 20.76], [3.5, 5.51, 20.95], [-0.01, 1.94, 7.5], [1.73, 6.76, 7.31], [1.73, 4.1, 8.18], [-0.0, 6.1, 9.12], [-5.2, 8.34, 9.53], [0.0, 3.45, 10.19], [1.73, 5.3, 11.16], [0.0, 0.72, 11.52], [1.73, 2.74, 12.42], [-5.2, 6.92, 13.3], [0.0, 4.89, 13.5], [0.0, 1.49, 14.75], [1.73, 3.52, 14.94], [1.73, 6.14, 15.82], [0.0, 4.11, 16.72], [1.77, 1.85, 17.08], [0.01, 0.21, 18.29], [1.77, 5.05, 18.55], [0.04, 2.73, 19.09], [-5.24, 7.74, 20.77], [1.83, 3.55, 20.66], [-0.05, 5.25, 20.91], [-0.01, 8.74, 7.5], [-5.21, 6.76, 7.31], [1.73, 10.9, 8.18], [-0.0, 12.9, 9.12], [1.73, 8.34, 9.53], [0.0, 10.25, 10.19], [-5.2, 5.3, 11.16], [0.0, 7.52, 11.52], [1.73, 9.54, 12.42], [1.73, 6.92, 13.3], [0.0, 11.69, 13.5], [0.0, 8.29, 14.75], [1.73, 10.32, 14.94], [-5.2, 6.14, 15.82], [-0.0, 10.95, 16.71], [1.7, 8.65, 17.06], [0.02, 6.97, 18.37], [1.73, 11.92, 18.55], [-0.0, 9.61, 19.09], [1.58, 7.72, 20.74], [1.69, 10.47, 20.71], [-0.09, 12.36, 20.94], [3.46, 8.74, 7.5], [-1.74, 6.76, 7.31], [-1.73, 4.1, 8.18], [-3.47, 6.1, 9.12], [5.2, 8.34, 9.53], [-3.47, 3.45, 10.19], [-1.73, 5.3, 11.16], [3.47, 7.52, 11.52], [-1.73, 2.74, 12.42], [5.2, 6.92, 13.3], [-3.47, 4.89, 13.5], [3.47, 8.29, 14.75], [-1.73, 3.52, 14.94], [-1.73, 6.14, 15.82], [-3.48, 4.14, 16.71], [-1.76, 1.86, 17.11], [3.42, 7.0, 18.34], [-1.74, 5.05, 18.52], [3.36, 9.56, 19.04], [5.18, 7.77, 20.62], [-1.8, 3.47, 20.6], [-3.37, 5.45, 20.88], [4.93, 6.49, 33.02], [2.61, 6.49, 31.79], [4.93, 6.5, 30.53], [0.3, 13.29, 29.24], [4.93, 6.5, 27.97], [2.61, 6.51, 26.67], [4.92, 6.5, 25.37], [2.61, 6.5, 24.07], [4.98, 6.56, 22.86], [0.3, 1.96, 33.02], [4.92, 8.76, 31.79], [0.3, 1.96, 30.53], [-4.32, 8.76, 29.24], [0.3, 1.97, 27.97], [4.93, 8.76, 26.68], [0.3, 1.98, 25.34], [4.95, 8.74, 24.09], [0.19, 1.91, 22.72], [2.62, 4.23, 33.02], [0.3, 4.23, 31.79], [2.61, 4.23, 30.53], [-2.01, 11.03, 29.24], [2.61, 4.23, 27.97], [0.3, 4.22, 26.68], [2.62, 4.24, 25.4], [0.26, 4.25, 24.06], [2.51, 4.21, 22.97], [0.3, 11.02, 33.02], [-2.01, 11.03, 31.79], [0.3, 11.03, 30.53], [2.61, 11.03, 29.24], [0.3, 11.03, 27.97], [-2.01, 11.03, 26.67], [0.3, 11.05, 25.41], [-2.03, 11.04, 24.08], [0.38, 10.99, 23.0], [-4.32, 6.49, 33.02], [0.3, 13.29, 31.79], [-4.32, 6.5, 30.53], [-2.01, 6.5, 29.24], [-4.32, 6.5, 27.97], [0.3, 13.3, 26.68], [-4.31, 6.48, 25.37], [0.31, 13.28, 24.1], [-4.39, 6.55, 22.88], [-2.01, 8.76, 33.02], [-4.33, 8.76, 31.79], [-2.01, 8.76, 30.53], [0.3, 8.76, 29.24], [-2.01, 8.76, 27.97], [-4.33, 8.76, 26.68], [-2.01, 8.75, 25.37], [-4.36, 8.75, 24.1], [-2.13, 8.7, 22.91], [2.62, 8.76, 33.02], [0.3, 8.76, 31.79], [2.61, 8.76, 30.53], [4.93, 8.76, 29.24], [2.61, 8.76, 27.97], [0.3, 8.76, 26.67], [2.6, 8.77, 25.34], [0.29, 8.77, 24.09], [2.79, 8.7, 22.78], [-2.01, 4.23, 33.02], [2.61, 11.03, 31.79], [-2.01, 4.23, 30.53], [0.3, 4.23, 29.24], [-2.01, 4.23, 27.97], [2.62, 11.02, 26.67], [-2.0, 4.23, 25.4], [2.69, 11.03, 24.09], [-1.97, 4.24, 22.93], [0.3, 6.49, 33.02], [-2.01, 6.49, 31.79], [0.3, 6.5, 30.53], [2.61, 6.5, 29.24], [0.3, 6.5, 27.97], [-2.01, 6.5, 26.68], [0.29, 6.47, 25.36], [-2.01, 6.49, 24.07], [0.31, 6.65, 22.86]], "largest_force_eV_per_A": 0.075}, "run_times": ["structure search with the learned potential PET-MAD and D3 (169 atoms): 178 s on 16 vCPUs (Intel Xeon).", "r²SCAN+rVV10 relaxation of a slab in our DFT code, 3 runs (81 to 169 atoms): 172 to 797 s each on 16 vCPUs (Intel Xeon).", "r²SCAN+rVV10 single point of a slab in our DFT code (169 atoms): 317 s on 60 vCPUs (Intel Xeon).", "r²SCAN+rVV10 single point of a slab in our DFT code, 2 runs (81 to 88 atoms): 62 to 253 s each on 16 vCPUs (Intel Xeon)."]}